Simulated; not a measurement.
{"formula": "Y4ZnPTe2", "space_group": "P2/m", "property": "magnetic ground state among collinear orders", "method": {"name": "r²SCAN+rVV10", "program": "dft", "known_error": "On metals with no moment on V to Ni or in an f shell in our tests, it told rightly whether a magnet has a net moment or is an antiferromagnet in 4 of 7, gave moments to 7 of 18 that have no magnetic order, and made weak magnets' moments several times too large. Its competing phases and elements may have used any of our builds. Put on one zero, their energies agreed within 0.13 meV per atom in nine of ten, but about one magnetic run in fifty ended in another state."}, "notes": ["The moments are spins alone, and a site's is that within a sphere whose radius is about 0.4 of its atom's shortest bond.", "A label such as Y1 counts that element's sites, in the structure's order.", "The values leave out spin–orbit coupling."], "caution": "Some of these results are doubtful; see the notes after them.", "structure": {"cell": {"a": 7.339, "b": 4.12, "c": 7.361, "beta": 108.39}, "sites": [["Y", "2m", 0.2669, 0, 0.7845], ["Y", "2n", 0.2477, 0.5, 0.2238], ["Zn", "1a", 0, 0, 0], ["P", "1e", 0.5, 0.5, 0], ["Te", "1f", 0, 0.5, 0.5], ["Te", "1g", 0.5, 0, 0.5]], "relaxed_in": "r²SCAN+rVV10", "starting_structure": "a calculated one from the Alexandria database"}, "values": {"magnetic_order": "antiferromagnetic", "kind_of_order_is_decided_in_this_method": false, "net_moment_μB_per_formula_unit": 0.0, "site_moments_μB": {"Y1": [0.03, -0.03], "Y2": [0.03, -0.03], "Zn": [0.08, -0.08]}, "list_of_orders": [{"order": "spins opposed in none of the Zn–Zn pairs at 4.11 Å, all at 7.33 Å and all at 7.39 Å", "energy_meV_per_magnetic_atom": -11.7}, {"order": "the ground state's order (spins opposed in none of the Zn–Zn pairs at 4.11 Å, none at 7.33 Å and all at 7.39 Å)", "energy_meV_per_magnetic_atom": -8.9}, {"order": "spins opposed in all of the Zn–Zn pairs at 4.11 Å, none at 7.33 Å and none at 7.39 Å", "energy_meV_per_magnetic_atom": -5.8}, {"order": "spins opposed in all of the Zn–Zn pairs at 4.11 Å, none at 7.33 Å and all at 7.39 Å", "energy_meV_per_magnetic_atom": -2.8}, {"order": "parallel spins", "energy_meV_per_magnetic_atom": 0}]}, "ground_state": {"method": "r²SCAN+rVV10", "program": "dft", "energy_above_hull_meV_per_atom": 74}, "notes_on_the_results": {"notes": ["By their coarse meshes of k-points, the list's energies can be several meV off.", "The magnetic order is undecided, since the lowest states are too close to rank with confidence. One of them has a net moment of 0.4 μB per formula unit, and the values are for another. Spins are parallel out to 7.34 Å, and opposed in all of the Zn–Zn pairs at 7.36 Å and in none at 8.24 Å. Each spin is spread over several atoms or lies between them. The spin density's absolute value adds up to 0.61 μB per formula unit, and the moments within atomic spheres, without their signs, to 0.19. The state that counts as parallel spins has a net moment of 0.43 μB per formula unit. DFT often gives a metal weak moments that the real one lacks, so this one's may not be real.", "This is the lowest state found from 13 collinear starts. The list's distances and energies, per Zn, are from rougher runs with fewer k-points, on the structure relaxed from parallel spins. With the two compared states relaxed and with the full k-points, this state lies 9.7 meV per Zn below parallel spins. Most of the moment lies outside the spheres of the atoms that count as magnetic, so these energies aren't couplings between those atoms' spins. The list leaves out the starts that lost their opposed spins, or that were compared only on other k-points, and some higher states. With the full k-points, the start that is lowest in the list ends 0.1 meV per Zn above this order, before either is relaxed."]}}